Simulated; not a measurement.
{"formula": "KBiCl4", "space_group": "C2/c", "property": "band gap", "method": {"name": "HSE06, without phonons or spin–orbit coupling, but for the values that name the coupling", "program": "dft", "known_error": "In our tests on 56 compounds of Tl, Pb or Bi, HSE06 without spin–orbit coupling missed the measured gap by 0.5 eV on average, and was usually too wide."}, "notes": ["HSE06's band edges were sought on its k-mesh, at points where the ground state's bands lie at or near their edges, and where its own levels pointed to a narrower gap. So a place that symmetry doesn't fix is usually taken from those bands, and is only rough.", "The change that spin–orbit coupling makes to the gap is from HSE06 made self-consistent with it.", "In our tests on 16 gaps under 4 eV, HSE06 with the coupling was 0.2 eV narrower than measured on average, and it can be 1 eV narrower in an ionic crystal.", "Coordinates of k are in the reciprocal axes of the conventional cell."], "structure": {"cell": {"a": 7.554, "b": 17.817, "c": 6.363, "beta": 111.25}, "sites": [["K", "4e", 0, 0.1829, 0.25], ["Bi", "4e", 0, 0.4266, 0.25], ["Cl", "8f", 0.2178, 0.4479, 0.6925], ["Cl", "8f", 0.2375, 0.3243, 0.2229]], "relaxed_in": "r²SCAN+rVV10", "starting_structure": "a calculated one from the Alexandria database"}, "values": {"band_gap_eV": 4.84, "gap_type": "direct", "valence_top_at": "near k = (0.4, 1, 0.03)", "conduction_bottom_at": "near k = (0.4, 1, 0.03)", "least_direct_gap_eV": 4.84, "band_gap_with_spin_orbit_eV": 3.65, "gap_type_with_spin_orbit": "indirect", "least_direct_gap_with_spin_orbit_eV": 3.71}, "ground_state": {"method": "r²SCAN+rVV10", "program": "dft", "energy_above_hull_meV_per_atom": 54, "band_gap_eV": 4.27, "band_gap_with_spin_orbit_eV": 3.13, "magnetic_order": "none"}, "run_times": {"this_property": ["HSE06 single point with band energies, 2 runs (12 atoms): 13 s (12 k-points, bands at 5 k-points) and 19 s (20 k-points, bands at 6 k-points) on 16 vCPUs (Intel Xeon).", "HSE06+SOC single point with band energies (12 atoms, 12 k-points, bands at 5 k-points): 51 s on 16 vCPUs (AMD EPYC).", "Together these used 22 vCPU-minutes."]}}